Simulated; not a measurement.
{"formula": "AgMg2GeSe4", "space_group": "I-42m", "property": "orbital make-up of the electronic states", "method": {"name": "r²SCAN+rVV10, with Löwdin's projections of the states", "program": "our DFT code", "known_error": "In our tests on 61 crystals, our DFT code and VASP agreed within 0.05 eV on a centre and 1 point on a share nine times in ten, but another choice of orbitals often changes a share by 10 to 60% of itself, and typically moves a centre by 0.1 eV, or by 0.3 for an early metal's d and 0.7 for a metal's p."}, "notes": ["Our DFT code projects the states on free atoms' orbitals, made orthogonal by Löwdin's method, and our own script averages over energy, so counts and shares are approximate.", "A shell's centre is the mean energy of the middle 80% of its filled states, over all its element's atoms, and its marks are the means around their 10% and 90% points. Its count includes its share of the bonds, so a formally empty shell has one too.", "Energies are from the Fermi level, and states are counted down to −12 eV, or −17 for Ge 4s, Ge 4p and Se 4p. A shell may have gaps between its marks, so its centre is a mean and needn't be a level. Weight in a distant band can pull a mark far out, and the centre too.", "Densities of states are of both spins, and are converged to about 5%, except beside narrow peaks and in dips. Those at the Fermi level are averaged over about 0.1 eV, so beside a steep edge they take in its tail.", "The rest of the states lies in shells that aren't named, such as most elements' outer s, or in no orbital, as between the atoms. Most metals' empty p shells aren't projected on, so their neighbours' counts and shares take in part of that weight.", "These states are calculated without spin–orbit coupling, which would split Se 4p."], "caution": "The crystal's structure or ground state is in some doubt; see the notes after the results.", "values": {"filled_shells": {"Ag 4d": {"electrons_per_atom": 9.8, "centre_eV": -4.22, "lower_mark_eV": -5.2, "upper_mark_eV": -2.3}, "Ge 4s": {"electrons_per_atom": 1.7, "centre_eV": -8.58, "lower_mark_eV": -14.4, "upper_mark_eV": -0.6}, "Ge 4p": {"electrons_per_atom": 2.0, "centre_eV": null, "lower_mark_eV": null, "upper_mark_eV": -3.2}, "Se 4p": {"electrons_per_atom": 5.0, "centre_eV": -3.71, "lower_mark_eV": -5.6, "upper_mark_eV": -1.8}}, "states_at_the_fermi_level_per_eV_per_atom": 0.34, "mean_states_per_eV_per_atom_in_ranges_from_the_fermi_level": {"−1.5 to 0 eV": 0.083, "−0.3 to 0 eV": 0.34, "0 to 0.3 eV": 0.33, "0 to 1.5 eV": 0.088}, "shares_at_the_fermi_level_percent": {"Se 4p": 62, "Ge 4s": 25, "Ag 4d": 3, "Ge 4p": 1, "the rest": 10}, "states_at_the_fermi_level_per_eV_per_atom_of_its_element": {"Ag 4d": 0.073, "Ge 4s": 0.69, "Ge 4p": 0.018, "Se 4p": 0.42}}, "structure": {"cell": {"a": 6.056, "c": 11.479}, "sites": [["Ag", "2a", 0, 0, 0], ["Mg", "4d", 0, 0.5, 0.25], ["Ge", "2b", 0, 0, 0.5], ["Se", "8i", 0.2427, 0.2427, 0.3741]], "relaxed_in": "r²SCAN+rVV10", "starting_structure": "a calculated one from the Alexandria database"}, "ground_state": {"method": "r²SCAN+rVV10", "program": "our DFT code", "energy_above_hull_meV_per_atom": 138, "magnetic_order": "ferromagnetic", "kind_of_order_is_decided_in_this_method": false}, "notes_on_the_results": {"notes": ["Part of Ge 4p lies far down, among the s bands, which pull its lower mark down to −13.9 eV, and can pull its centre too, which comes out at −5.83 eV, so neither is given as a value.", "Within 1.5 eV of the Fermi level the density of states, per eV and atom and averaged over about 0.1 eV, is highest (0.38) at +0.05 eV. It stays above half of that from −0.33 to +0.33 eV. Unaveraged, it is under 0.002, as in a gap or a very light band, from about −1.52 to −0.67 eV.", "The remaining notes are on the crystal's structure and ground state.", "The magnetic order is undecided, since the lowest states are too close to rank with confidence. DFT often gives a metal weak moments that the real one lacks, so this one's may not be real."]}, "run_times": {"this_property": ["Our DFT code, r²SCAN+rVV10 single point with density of states, 2 runs (8 atoms, 12×12×12 k-mesh for the density of states, spin-polarised): 61 s (7×7×7 k-mesh) and 1.8 min (10×10×10 k-mesh) on 16 vCPUs (AMD EPYC)."]}}